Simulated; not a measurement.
{"formula": "LaTeF", "space_group": "P4/nmm", "property": "effective masses", "method": {"name": "r²SCAN without spin–orbit coupling or phonons, as the bare bands' conductivity masses, averaged over each edge's carriers at 300 K", "program": "The DFT code and BoltzTraP2 26.3.1", "known_error": "In our tests against HSE06 with spin–orbit coupling, r²SCAN's mean masses were 8% off for the electrons of 12 semiconductors and 13% off for the holes of nine, which were mostly too light."}, "notes": ["A carrier's mass is the harmonic mean over directions.", "The distance to the next band is the least at one k-point, among the states within 0.1 eV of the edge.", "Spin–orbit coupling on its heavy atoms can change the masses markedly.", "Spin–orbit coupling splits a degenerate valence top, and can make the holes' density-of-states mass lighter.", "The remaining notes are on the crystal's structure and ground state.", "With spin–orbit coupling a gap in r²SCAN is usually too narrow, so it needn't be nearer the real one than the gap without."], "values": {"electron_mass_mₑ": 0.47, "electron_masses_by_direction_mₑ": {"in the ab plane": 0.36, "along c": 1.3}, "electron_density_of_states_mass_mₑ": 0.54, "effective_density_of_conduction_states_at_300_K_per_cm3": 9.9e+18, "conduction_bottom_at": "Γ", "distance_to_the_next_conduction_band_eV": 0.65, "hole_mass_mₑ": 0.55, "hole_masses_by_direction_mₑ": {"in the ab plane": 0.38, "along c": 4.8}, "hole_density_of_states_mass_mₑ": 1.3, "effective_density_of_valence_states_at_300_K_per_cm3": 3.9e+19, "valence_top_at": "Γ", "distance_to_the_next_valence_band_eV": 0.0}, "structure": {"origin_choice": 2, "cell": {"a": 4.328, "c": 7.596}, "sites": [["La", "2c", 0.25, 0.25, 0.1965], ["Te", "2c", 0.25, 0.25, 0.6488], ["F", "2a", 0.75, 0.25, 0]], "relaxed_in": "r²SCAN", "starting_structure": "a guess, made by putting other elements into another crystal's structure, and relaxing or resizing it with learned potentials"}, "ground_state": {"method": "r²SCAN", "program": "dft", "energy_above_hull_meV_per_atom": 49, "magnetic_order": "none"}, "notes_on_the_results": {"notes": ["Two bands meet at the valence top, to within 5 meV.", "The remaining notes are on the crystal's structure and ground state.", "The crystal lies 49 meV per atom above another structure of this formula, one from OQMD in space group P-6m2.", "At its size, the gap in r²SCAN is typically 20 to 40% too narrow, by our tests, and can be under half the real one."]}, "run_times": {"this_property": ["r²SCAN single point with band energies, 5 runs (6 atoms, 64 k-points): from 5 s (bands at 1 k-point) to 19 s (bands at 158 k-points) on 4 vCPUs (Intel Xeon), summing to 69 s.", "r²SCAN single point with band energies, 2 runs (6 atoms, 64 k-points, bands at 320 k-points): 6 to 9 s each on 16 vCPUs (Intel Xeon).", "BoltzTraP2, band interpolation and Boltzmann transport (6 atoms, 5 bands, 547 irreducible k-points): 18 s on 4 vCPUs (Intel Xeon).", "Together these used 9.8 vCPU-minutes."]}}